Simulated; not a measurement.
{"formula": "Pb2Cu(OH)2Cl3", "space_group": "I4_1/acd", "property": "band gap", "method": {"name": "HSE06, without phonons or spin–orbit coupling, but for the values that name the coupling", "program": "dft", "known_error": "In our tests on ten halides of Tl or Pb, HSE06 without spin–orbit coupling missed the measured gap by 0.3 eV on average, either way."}, "notes": ["The change that spin–orbit coupling makes to the gap is from HSE06 made self-consistent with it.", "HSE06's band edges weren't searched for again with the coupling, so its gap with that may really be narrower.", "In our tests on five halides of Tl or Pb, HSE06's gap with the coupling was 0.4 to 1.0 eV narrower than the measured one.", "The remaining notes are on the crystal's structure and ground state.", "r²SCAN binds monovalent Cu in halides too weakly against divalent Cu and the metal, by 0.3 to 0.5 eV for each Cu atom in our tests against measurement. So it makes the real CuCl, CuBr and CuI unstable, and halides with less Cu too stable."], "caution": "The crystal's structure or ground state is in some doubt; see the notes after the results.", "values": {"band_gap_eV": 3.25, "gap_type": "direct", "valence_top_at": "Γ", "conduction_bottom_at": "Γ", "least_direct_gap_eV": 3.25, "band_gap_with_spin_orbit_eV": 2.89, "least_direct_gap_with_spin_orbit_eV": 2.89}, "structure": {"origin_choice": 2, "cell": {"a": 13.675, "c": 15.205}, "sites": [["Pb", "32g", 0.099, 0.1491, 0.4613], ["Cu", "16f", 0.3338, 0.5838, 0.125], ["O", "32g", 0.0705, 0.1796, 0.9432], ["H", "32g", 0.1138, 0.1382, 0.9775], ["Cl", "16e", 0.22, 0, 0.25], ["Cl", "32g", 0.0017, 0.0467, 0.1218]], "relaxed_in": "r²SCAN+rVV10", "starting_structure": "a measured one from the Crystallography Open Database"}, "ground_state": {"method": "r²SCAN+rVV10", "program": "dft", "energy_above_hull_meV_per_atom": 13, "band_gap_eV": 2.01, "band_gap_with_spin_orbit_eV": 1.67, "magnetic_order": "none"}, "notes_on_the_results": {"notes": ["The remaining notes are on the crystal's structure and ground state.", "The ground state's band edges weren't searched for again with spin–orbit coupling, so its gap with that may be too wide."]}, "run_times": {"this_property": ["HSE06 single point (80 atoms, 4 k-points): 2.1 min on 32 vCPUs (Intel Xeon).", "HSE06+SOC single point (80 atoms, 4 k-points): 9.4 min on 32 vCPUs (Intel Xeon).", "Together these used 6.1 vCPU-hours."]}}